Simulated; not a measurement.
{"formula": "Pd4Cu3Au2", "space_group": "C2/m", "property": "orbital make-up of the electronic states", "method": {"name": "r²SCAN, with Löwdin's projections of the states", "program": "our DFT code", "known_error": "In our tests on 61 crystals, our DFT code and VASP agreed within 0.05 eV on a centre and 1 point on a share nine times in ten, but another choice of orbitals often changes a share by 10 to 60% of itself, and typically moves a centre by 0.1 eV, or by 0.3 for an early metal's d and 0.7 for a metal's p."}, "notes": ["Our DFT code projects the states on free atoms' orbitals, made orthogonal by Löwdin's method, and our own script averages over energy, so counts and shares are approximate.", "A shell's centre is the mean energy of the middle 80% of its filled states, over all its element's atoms, and its marks are the means around their 10% and 90% points. Its count includes its share of the bonds, so a formally empty shell has one too.", "Energies are from the Fermi level, and states are counted down to −12 eV. A shell may have gaps between its marks, so its centre is a mean and needn't be a level. Weight in a distant band can pull a mark far out, and the centre too.", "Densities of states are of both spins, and are converged to about 5%, except beside narrow peaks and in dips. Those at the Fermi level are averaged over about 0.1 eV, so beside a steep edge they take in its tail.", "The rest of the states lies in shells that aren't named, such as most elements' outer s, or in no orbital, as between the atoms. Most metals' empty p shells aren't projected on, so their neighbours' counts and shares take in part of that weight.", "These states are calculated without spin–orbit coupling, which would split Au 5d."], "values": {"filled_shells": {"Pd 4d": {"electrons_per_atom": 9.4, "centre_eV": -2.35, "lower_mark_eV": -4.9, "upper_mark_eV": -0.6}, "Cu 3d": {"electrons_per_atom": 9.8, "centre_eV": -2.08, "lower_mark_eV": -3.7, "upper_mark_eV": -0.9}, "Au 5d": {"electrons_per_atom": 9.7, "centre_eV": -4.32, "lower_mark_eV": -5.5, "upper_mark_eV": -1.4}}, "states_at_the_fermi_level_per_eV_per_atom": 0.48, "mean_states_per_eV_per_atom_in_ranges_from_the_fermi_level": {"−1.5 to 0 eV": 1.77, "−0.3 to 0 eV": 0.59, "0 to 0.3 eV": 0.31, "0 to 1.5 eV": 0.27}, "shares_at_the_fermi_level_percent": {"Pd 4d": 60, "Cu 3d": 10, "Au 5d": 7, "the rest": 23}, "states_at_the_fermi_level_per_eV_per_atom_of_its_element": {"Pd 4d": 0.64, "Cu 3d": 0.15, "Au 5d": 0.15}}, "structure": {"cell": {"a": 8.652, "b": 3.934, "c": 8.12, "beta": 109.9}, "sites": [["Pd", "4i", 0.0155, 0, 0.3425], ["Pd", "4i", 0.3381, 0, 0.1124], ["Cu", "2a", 0, 0, 0], ["Cu", "4i", 0.3418, 0, 0.4427], ["Au", "4i", 0.3232, 0, 0.7673]], "relaxed_in": "r²SCAN", "starting_structure": "a calculated one from the Alexandria database"}, "ground_state": {"method": "r²SCAN", "program": "our DFT code", "energy_above_hull_meV_per_atom": 23, "magnetic_order": "none"}, "notes_on_the_results": {"notes": ["Within 1.5 eV of the Fermi level the density of states, per eV and atom and averaged over about 0.1 eV, is highest (2.46) at −1.25 eV. Within 1.5 eV of the Fermi level it is lowest (0.24) at +0.40 eV."]}, "run_times": {"this_property": ["Our DFT code, r²SCAN single point with density of states (9 atoms, 10×10×10 k-mesh, 19×19×19 k-mesh for the density of states): 1.8 min on 16 vCPUs (AMD EPYC)."]}}